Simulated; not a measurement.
{"formula": "Ti2VO4", "space_group": "Fdd2", "property": "infrared spectrum", "method": {"name": "r²SCAN+U (U = 1.4 eV on Ti and 1 eV on V), from the harmonic vibrations at Γ and the Born charges, with those charges from Berry phases, and with the electronic permittivity in HSE06", "program": "dft", "known_error": "In our tests of r²SCAN on 200 measured infrared and Raman lines of 41 crystals, half of the frequencies were within 1.6% and nine in ten within 7%, soft ones worst, but no intensity was compared with a measurement; none of those tests was on a magnet."}, "notes": ["In our tests HSE06's electronic permittivity was 5% below the measured one in MnO, and 7 to 25% below PBEsol+U's in four oxides.", "By symmetry, the optical modes are 10A2, seen in Raman spectra alone; and 9A1 + 10B1 + 10B2, seen in both Raman and infrared spectra.", "Only a few kinds of bond are examined in naming a mode's motion, so it may also stretch others.", "The lines are at their harmonic, transverse frequencies. Stability away from Γ wasn't calculated. Intensities are areas, averaged over directions and for a mole of the formula as it's written. A relative one has the largest as 100, and is null where symmetry forbids the line. Brackets give the direction of the field that is absorbed. Only the main shares of the kinetic energy are given.", "The remaining notes are on the crystal's structure and ground state.", "In our tests on oxides, the gap in r²SCAN with a U missed measured ones by 0.5 eV on average, and was about as often too wide as too narrow.", "r²SCAN+U can choose the wrong magnetic order, or give one to a crystal that really has none."], "caution": "The crystal's structure or ground state is in some doubt; see the notes after the results.", "structure": {"cell": {"a": 9.823, "b": 9.999, "c": 6.056}, "sites": [["Ti", "16b", 0.027, 0.2547, 0], ["V", "8a", 0, 0, 0.2346], ["O", "16b", 0.1025, 0.3315, 0.2665], ["O", "16b", 0.1226, 0.3312, 0.7272]], "relaxed_in": "r²SCAN+U (U = 1.4 eV on Ti and 1 eV on V)", "starting_structure": "a calculated one from the Alexandria database"}, "values": {"infrared_active_lines": 29, "strongest_line_cm-1": 528, "its_intensity_km_per_mol": 1148, "total_intensity_km_per_mol": 6442, "highest_polar_longitudinal_frequency_cm-1": 727, "lines": [{"frequency_cm-1": 155, "symmetry": "A1 (∥ c)", "relative_intensity": 2, "raman_active": true, "kinetic_energy": "Ti 66%, O 21%"}, {"frequency_cm-1": 171, "symmetry": "A2", "relative_intensity": null, "raman_active": true, "kinetic_energy": "Ti 61%, V 25%"}, {"frequency_cm-1": 186, "symmetry": "B2 (∥ b)", "relative_intensity": 4, "raman_active": true, "kinetic_energy": "V 50%, Ti 33%, O 17%"}, {"frequency_cm-1": 193, "symmetry": "A2", "relative_intensity": null, "raman_active": true, "kinetic_energy": "Ti 87%"}, {"frequency_cm-1": 215, "symmetry": "B1 (∥ a)", "relative_intensity": 5, "raman_active": true, "kinetic_energy": "V 48%, Ti 32%, O 20%"}, {"frequency_cm-1": 225, "symmetry": "A2", "relative_intensity": null, "raman_active": true, "kinetic_energy": "Ti 72%, V 19%"}, {"frequency_cm-1": 228, "symmetry": "B2 (∥ b)", "relative_intensity": 2, "raman_active": true, "kinetic_energy": "V 41%, Ti 39%, O 19%"}, {"frequency_cm-1": 229, "symmetry": "A1 (∥ c)", "relative_intensity": 3, "raman_active": true, "kinetic_energy": "Ti 80%, O 19%"}, {"frequency_cm-1": 258, "symmetry": "B1 (∥ a)", "relative_intensity": 11, "raman_active": true, "kinetic_energy": "Ti 44%, V 35%, O 21%"}, {"frequency_cm-1": 265, "symmetry": "A1 (∥ c)", "relative_intensity": 0, "raman_active": true, "kinetic_energy": "Ti 50%, O 27%, V 23%"}, {"frequency_cm-1": 271, "symmetry": "A2", "relative_intensity": null, "raman_active": true, "kinetic_energy": "Ti 55%, V 39%"}, {"frequency_cm-1": 293, "symmetry": "A1 (∥ c)", "relative_intensity": 45, "raman_active": true, "kinetic_energy": "O 42%, Ti 41%, V 17%"}, {"frequency_cm-1": 306, "symmetry": "B2 (∥ b)", "relative_intensity": 38, "raman_active": true, "kinetic_energy": "O 67%, Ti 31%", "motion": "stretches Ti–O"}, {"frequency_cm-1": 308, "symmetry": "B1 (∥ a)", "relative_intensity": 3, "raman_active": true, "kinetic_energy": "Ti 44%, O 35%, V 20%"}, {"frequency_cm-1": 337, "symmetry": "A2", "relative_intensity": null, "raman_active": true, "kinetic_energy": "O 92%", "motion": "stretches Ti–O"}, {"frequency_cm-1": 337, "symmetry": "B1 (∥ a)", "relative_intensity": 32, "raman_active": true, "kinetic_energy": "O 42%, V 30%, Ti 28%"}, {"frequency_cm-1": 345, "symmetry": "B2 (∥ b)", "relative_intensity": 0, "raman_active": true, "kinetic_energy": "Ti 45%, O 38%, V 17%"}, {"frequency_cm-1": 354, "symmetry": "A1 (∥ c)", "relative_intensity": 14, "raman_active": true, "kinetic_energy": "O 88%", "motion": "stretches Ti–O"}, {"frequency_cm-1": 355, "symmetry": "B1 (∥ a)", "relative_intensity": 44, "raman_active": true, "kinetic_energy": "O 58%, Ti 37%"}, {"frequency_cm-1": 386, "symmetry": "B2 (∥ b)", "relative_intensity": 3, "raman_active": true, "kinetic_energy": "O 69%, Ti 26%"}, {"frequency_cm-1": 394, "symmetry": "A2", "relative_intensity": null, "raman_active": true, "kinetic_energy": "O 89%"}, {"frequency_cm-1": 407, "symmetry": "B2 (∥ b)", "relative_intensity": 17, "raman_active": true, "kinetic_energy": "Ti 42%, V 32%, O 26%"}, {"frequency_cm-1": 419, "symmetry": "B1 (∥ a)", "relative_intensity": 4, "raman_active": true, "kinetic_energy": "O 65%, Ti 31%"}, {"frequency_cm-1": 422, "symmetry": "B2 (∥ b)", "relative_intensity": 55, "raman_active": true, "kinetic_energy": "O 78%, Ti 17%", "motion": "stretches Ti–O"}, {"frequency_cm-1": 431, "symmetry": "A1 (∥ c)", "relative_intensity": 48, "raman_active": true, "kinetic_energy": "O 92%", "motion": "stretches Ti–O"}, {"frequency_cm-1": 435, "symmetry": "A2", "relative_intensity": null, "raman_active": true, "kinetic_energy": "O 96%", "motion": "stretches Ti–O"}, {"frequency_cm-1": 441, "symmetry": "B1 (∥ a)", "relative_intensity": 32, "raman_active": true, "kinetic_energy": "O 78%, Ti 16%", "motion": "stretches Ti–O"}, {"frequency_cm-1": 464, "symmetry": "B1 (∥ a)", "relative_intensity": 2, "raman_active": true, "kinetic_energy": "O 83%", "motion": "stretches Ti–O"}, {"frequency_cm-1": 470, "symmetry": "A1 (∥ c)", "relative_intensity": 4, "raman_active": true, "kinetic_energy": "O 98%"}, {"frequency_cm-1": 486, "symmetry": "A2", "relative_intensity": null, "raman_active": true, "kinetic_energy": "O 91%", "motion": "stretches Ti–O"}, {"frequency_cm-1": 514, "symmetry": "B2 (∥ b)", "relative_intensity": 4, "raman_active": true, "kinetic_energy": "O 80%, V 17%"}, {"frequency_cm-1": 528, "symmetry": "A1 (∥ c)", "relative_intensity": 100, "raman_active": true, "kinetic_energy": "O 85%"}, {"frequency_cm-1": 543, "symmetry": "A2", "relative_intensity": null, "raman_active": true, "kinetic_energy": "O 96%"}, {"frequency_cm-1": 545, "symmetry": "B1 (∥ a)", "relative_intensity": 13, "raman_active": true, "kinetic_energy": "O 77%"}, {"frequency_cm-1": 552, "symmetry": "B2 (∥ b)", "relative_intensity": 22, "raman_active": true, "kinetic_energy": "O 79%, Ti 17%", "motion": "stretches Ti–O"}, {"frequency_cm-1": 554, "symmetry": "A1 (∥ c)", "relative_intensity": 16, "raman_active": true, "kinetic_energy": "O 97%", "motion": "stretches Ti–O"}, {"frequency_cm-1": 572, "symmetry": "B2 (∥ b)", "relative_intensity": 0, "raman_active": true, "kinetic_energy": "O 96%", "motion": "stretches Ti–O"}, {"frequency_cm-1": 612, "symmetry": "B1 (∥ a)", "relative_intensity": 37, "raman_active": true, "kinetic_energy": "O 91%", "motion": "stretches Ti–O"}, {"frequency_cm-1": 620, "symmetry": "A2", "relative_intensity": null, "raman_active": true, "kinetic_energy": "O 99%", "motion": "stretches Ti–O"}]}, "ground_state": {"method": "r²SCAN+U", "program": "dft", "energy_above_hull_meV_per_atom": 49, "magnetic_order": "ferrimagnetic"}, "notes_on_the_results": {"notes": ["The Born charges, as means over directions and each element's atoms, are 3.99 for Ti, 1.38 for V and −2.34 for O. A line's dipole needn't follow from the mean Born charges, since their principal values run from 3.27 to 4.91 for Ti and from −3.36 to −1.48 for O.", "The remaining notes are on the crystal's structure and ground state.", "The lowest calculated mixture of competing phases rests on the fitted energy of V, with which that metal's compounds are usually off by 0.1 eV for each of its atoms, and seldom by over 0.3. Alloys and other metal-rich compounds of V are left out in r²SCAN+U, and one of them might lower the mixture."]}, "run_times": {"this_property": ["r²SCAN+U finite-difference Γ-point phonons with their ground state (14 atoms, 256 k-points, spin-polarised): 11 min on 16 vCPUs (AMD EPYC).", "r²SCAN+U single point with Berry-phase polarisation, 22 runs (14 atoms, 7×7×7 k-mesh, spin-polarised): 21 to 57 s each on 16 vCPUs (AMD EPYC), summing to 18 min.", "HSE06 single point (14 atoms, 45 k-points, spin-polarised): 3.1 min on 16 vCPUs (AMD EPYC).", "HSE06 DFPT permittivity and Born charges with their ground state (14 atoms, 45 k-points, further k-points of its own for the field's response, spin-polarised): 5.5 min on 16 vCPUs (AMD EPYC).", "Together these used 10 vCPU-hours."]}}